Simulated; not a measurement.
{"formula": "Ag5SbTe4", "space_group": "C2/m", "property": "relaxed structure and formation energy", "method": {"name": "r²SCAN+rVV10", "program": "dft"}, "notes": ["The values with spin–orbit coupling rest on a further run, with no atom moved. All the others leave it out.", "The hull is built from a list of measured and predicted phases of these elements, in the same method. Most of those were relaxed by a learned potential and then loosely by DFT, which in a few left the potential's cell as it was.", "In our tests the cohesive energies of 22 transition metals missed by 0.4 eV per atom on average, and a compound carries its elements' errors in proportion.", "The states at the Fermi level are averaged over about 0.1 eV.", "A label such as Ag1 counts that element's sites, in the structure's order.", "The formation energy is relative to fcc Ag, rhombohedral Sb and trigonal Te.", "r²SCAN+rVV10 puts Cu's and Ag's filled d levels too high, so such a compound's gap is typically 0.6 to 1.1 eV too narrow, and can close."], "caution": "Some of these results are doubtful; see the notes after them.", "structure": {"cell": {"a": 17.06, "b": 4.68, "c": 6.751, "beta": 108.71}, "sites": [["Ag", "2a", 0, 0, 0], ["Ag", "4i", 0.2613, 0, 0.6453], ["Ag", "4i", 0.3151, 0, 0.2762], ["Sb", "2c", 0, 0, 0.5], ["Te", "4i", 0.1513, 0, 0.9041], ["Te", "4i", 0.4279, 0, 0.6997]], "relaxed_in": "r²SCAN+rVV10", "before_relaxation": {"source": "a calculated one from the Alexandria database", "space_group": "C2/m", "cell": {"a": 17.238, "b": 4.615, "c": 7.222, "beta": 103.55}, "sites": [["Ag", "2a", 0, 0, 0], ["Ag", "4i", 0.2746, 0, 0.6837], ["Ag", "4i", 0.3367, 0, 0.3427], ["Sb", "2c", 0, 0, 0.5], ["Te", "4i", 0.148, 0, 0.8576], ["Te", "4i", 0.4364, 0, 0.7268]]}}, "values": {"formation_energy_eV_per_atom": 0.005, "energy_above_hull_meV_per_atom": 98, "cohesive_energy_eV_per_atom": 2.86, "band_gap_eV": 0.0, "states_at_fermi_level_per_eV_per_atom": 0.07, "unenhanced_sommerfeld_coefficient_mJ_per_K2_per_mol_of_atoms": 0.17, "density_g_per_cm3": 7.62, "volume_Å3_per_atom": 25.53, "magnetic_order": "none", "formation_energy_with_spin_orbit_eV_per_atom": 0.011, "band_gap_with_spin_orbit_eV": 0.0, "states_at_fermi_level_with_spin_orbit_per_eV_per_atom": 0.07, "dimensions_of_bonding": 3, "is_polar": false, "nearest_neighbours_Å": {"Ag–Te": 2.75, "Sb–Te": 3.1}, "neighbours": {"Ag1": "6 Te (2 at 2.86 and 4 at 3.08 Å) and 2 Sb at 3.38 Å [AgTe₆ octahedron, angles 81 to 99°]", "Ag2": "2 Te at 2.75 and 2.95 Å and 5 Ag (2 at 2.81, 1 at 2.92 and 2 at 3.00 Å)", "Ag3": "4 Te (2 at 2.78, 1 at 2.89 and 1 at 3.10 Å) and 3 Ag (2 at 2.81 and 1 at 2.92 Å) [AgTe₄, with angles of 84, 106, 115 and 160°]", "Sb": "6 Te (2 at 3.10 and 4 at 3.14 Å) and 2 Ag at 3.38 Å [SbTe₆ octahedron, angles 84 to 96°]", "Te1": "5 Ag at 2.78 to 3.10 Å and 1 Sb at 3.10 Å", "Te2": "4 Ag (1 at 2.75, 1 at 2.89 and 2 at 3.08 Å) and 2 Sb at 3.14 Å"}, "lowest_mixture_of_other_formulas": [{"formula": "Ag2Te", "space_group": "P2_1/c", "share_of_atoms": 0.75, "formation_energy_eV_per_atom": -0.081, "structure_is_from": "the Materials Project"}, {"formula": "Sb2Te3", "space_group": "R-3m", "share_of_atoms": 0.25, "formation_energy_eV_per_atom": -0.128, "structure_is_from": "the Materials Project"}], "energy_above_that_mixture_meV_per_atom": 98}, "notes_on_the_results": {"notes": ["DFT reaches this structure both by itself and after a learned potential has taken the relaxation's first steps. No distortion of lower symmetry was looked for, except any that an order of spins or orbitals brings, so the crystal may be unstable against one.", "The crystal's relaxation moved far from the starting structure.", "Through its 6 Te, Ag1 shares faces with 2 Sb, edges with 2 Ag, and corners with 16 Ag (Ag–Te–Ag 105 to 158°) and 4 Sb. Through its 2 Te, Ag2 shares corners with 7 Ag (Ag–Te–Ag 59 to 158°) and 3 Sb. Through its 4 Te, Ag3 shares edges with 2 Ag and 2 Sb, and corners with 11 Ag (Ag–Te–Ag 59 to 131°) and 1 Sb. Through its 6 Te, Sb shares faces with 2 Ag, edges with 4 Ag and 2 Sb, and corners with 12 Ag.", "Another structure of this formula, one built by analogy in space group Cmc2_1, lies 61 meV per atom below the crystal. That structure has a formation energy of −0.056 eV per atom and 26.9 Å³ per atom, and is listed with 20 atoms in its primitive cell. On its own mesh of k-points, that structure's gap is 0.2 eV in r²SCAN+rVV10 (a full calculation, which looks between those k-points, may find it up to 1 eV narrower, or closed).", "No lower state came from starting with parallel spins.", "It has no gap, as the valence and conduction bands overlap, by at least 0.47 eV.", "With spin–orbit coupling it has no gap, as the valence and conduction bands overlap by at least 0.40 eV. Without it there is none, as they overlap by at least 0.47 eV. The two overlaps come from different k-points, so a change in them needn't all be the coupling's."], "on_the_method": {"known_error": "On compounds with a large volume per atom in our tests, it missed measured formation enthalpies by 0.06 eV per atom and volumes by 1.7% on average. Its competing phases and elements may have used any of our builds. Put on one zero, their energies agreed within 0.13 meV per atom in nine of ten, but about one magnetic run in fifty ended in another state."}}, "run_times": {"relaxation_and_ground_state": ["The learned potential PET-MAD, first guess at the structure, which DFT may not use (10 atoms): 12 s on 4 vCPUs (Intel Xeon).", "r²SCAN+rVV10 single point, 3 runs (10 atoms): from 10 s (36 k-points, spin-polarised) to 17 s (144 k-points, light settings) on 4 vCPUs (AMD EPYC), summing to 40 s.", "r²SCAN+rVV10 single point, 3 runs (10 atoms): from 10 s (144 k-points, spin-polarised, light settings) to 13 s (405 k-points) on 16 vCPUs (AMD EPYC), summing to 33 s.", "r²SCAN+rVV10 relaxation, 3 runs (10 atoms): from 8 s (36 k-points, 8 steps) to 19 s (160 k-points, 7 steps) on 16 vCPUs, summing to 36 s.", "r²SCAN+rVV10 single point with band energies, 3 runs (10 atoms, 200 k-points): from 8 s (bands at 10 k-points) to 14 s (bands at 241 k-points) on 16 vCPUs, summing to 31 s.", "r²SCAN+rVV10 single point with density of states (10 atoms, 72 k-points, 576-point k-mesh for the density of states): 10 s on 16 vCPUs (AMD EPYC).", "r²SCAN+rVV10+SOC single point with density of states (10 atoms, 72 k-points, 576-point k-mesh for the density of states): 1.7 min on 16 vCPUs (Intel Xeon).", "r²SCAN+rVV10+SOC single point with band energies (10 atoms, 72 k-points, bands at 12 k-points): 21 s on 16 vCPUs (Intel Xeon).", "Together these used 65 vCPU-minutes."]}}